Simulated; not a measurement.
{"formula": "Sr3IrO6", "space_group": "R-3", "property": "refractive index and optical absorption", "method": {"name": "r²SCAN by independent particles, moved to HSE06's gap, without excitons, local fields, phonons or spin–orbit coupling", "program": "dft", "known_error": "We have no test on magnets, and in our tests on 54 other crystals with direct gaps over 1.2 eV, it missed the refractive index measured below the gap by 3% on average."}, "notes": ["Spin–orbit coupling, which is left out, may change the gap and this spectrum.", "The onsets share the error of HSE06's gap. In our one test on a magnet of a 4d or 5d metal HSE06's gap was about 2 eV wider than the measured one, and in 44 magnetic insulators of 3d metals it missed by 0.7 eV on average.", "Coordinates of k are in the reciprocal axes of the conventional cell.", "The remaining notes are on the crystal's structure and ground state.", "With spin–orbit coupling a gap in r²SCAN is usually too narrow, so it needn't be nearer the real one than the gap without.", "The magnetic orders were compared without spin–orbit coupling, which is strong on Ir, and can change which is lowest.", "r²SCAN can choose the wrong magnetic order, or give one to a crystal that really has none."], "caution": "Some of these results are doubtful; see the notes after them.", "values": {"refractive_index_at_long_wavelengths": 2.15, "electronic_permittivity": 4.62, "refractive_index_at_589_nm": 2.42, "refractive_index_at_589_nm_by_polarisation": {"across c": 2.47, "along c": 2.32}, "birefringence_at_long_wavelengths": 0.067, "birefringence_at_589_nm": 0.153, "abbe_number": null, "onset_of_direct_absorption_at_1_per_μm_eV": 2.26, "onset_above_band_gap_eV": 0.11, "onset_of_direct_absorption_at_10_per_μm_eV": 2.42, "direct_absorption_at_589_nm_per_μm": 0, "efficiency_of_an_ideal_solar_cell_0.5_μm_thick_by_direct_absorption_percent": 15.7}, "structure": {"cell": {"a": 9.841, "c": 11.389}, "sites": [["Sr", "18f", 0.0409, 0.27, 0.2039], ["Ir", "3a", 0, 0, 0], ["Ir", "3b", 0, 0, 0.5], ["O", "18f", 0.0261, 0.1724, 0.9014], ["O", "18f", 0.0255, 0.1768, 0.4059]], "relaxed_in": "r²SCAN", "starting_structure": "a calculated one from the Alexandria database"}, "ground_state": {"method": "r²SCAN", "program": "dft", "energy_above_hull_meV_per_atom": 38, "magnetic_order": "ferrimagnetic"}, "notes_on_the_results": {"notes": ["Every transition is moved up by 1.19 eV, which makes the least direct gap 2.24 eV, as in HSE06. The band gap in HSE06 is 2.15 eV, and without phonons nothing is absorbed between the two.", "The transition across r²SCAN's least direct gap, at the zone-boundary point k = (0.5, 0.5, 0), is forbidden or nearly so: its Kane energy 2|p|²/m is under 0.01 eV. The first transition at that point whose mean Kane energy is 1 eV or more lies 1.32 eV higher.", "The polarisations' onsets lie close together: their spread, from where one reaches 1 per μm to where all do, is 0.03 eV.", "Up to 9 eV, the mean ε₂, smoothed, has 5 peaks, of which the lowest in energy and the most prominent are 2.3 at 2.5 eV, 9.7 at 3.7 eV, 5.6 at 7.2 eV and 8.5 at 8.8 eV.", "The mean index doesn't rise from 656 nm to 486, where it is 2.33 and 2.20, so it has no Abbe number.", "Sunlight (AM1.5G) offers 11.5 mA/cm² above the band gap of 2.15 eV, of which a film 500 nm thick on a mirror, with no reflection at its front, absorbs 9.2 by direct transitions. With only the radiative loss of a perfect absorber with that gap, a film's efficiency would be 15.7%. That is as uncertain as the absorption near the edge.", "The shift exceeds the gap that it corrects, so the strength of the absorption near the edge is uncertain. Where that absorption is strong, the index is uncertain too, even at long wavelengths. In a magnet one shift for all transitions is crude, and those within an ion's own shell, which colour many such crystals, are missing. If p, d or f levels of Ir form a band edge, spin–orbit coupling mixes them, which can brighten a weak or forbidden transition, though not one that parity forbids.", "The remaining notes are on the crystal's structure and ground state.", "The crystal lies 38 meV per atom above another structure of this formula, one built by analogy with a form of Sr₃WO₆, in space group P1.", "Its opposed Ir moments are equal, as in an antiferromagnet, and it counts as ferrimagnetic only because no symmetry relates their sites.", "Without a U, the gap in r²SCAN of a compound with moments on an open d shell can be several times too narrow."]}, "run_times": {"this_property": ["HSE06 single point with band energies (20 atoms, 3×3×3 k-mesh, bands at 3 k-points, spin-polarised): 40 s on 16 vCPUs (AMD EPYC).", "r²SCAN single point with independent-particle optics, 2 runs (20 atoms, 128 k-points, spin-polarised): 20 s (1 k-point for the optics, 67 empty bands) and 10 min (106 empty bands) on 16 vCPUs (AMD EPYC).", "Together these used 3.1 vCPU-hours."]}}